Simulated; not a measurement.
{"formula": "Na3VO3S", "space_group": "R3c", "property": "vacancy", "of": {"defect": "S vacancy", "charge": 0}, "method": {"name": "r²SCAN supercell, relaxed in a fixed cell", "program": "dft", "known_error": "In 25 pure metals the vacancy's energy was 0.3 eV from the measured one on average and up to 1.1 eV off, and five vacancies other than O's in compounds with a gap were 0.2 to 1.1 eV too low; no alloy or metallic compound was checked, and of magnetic compounds only two oxides, whose O vacancies were 0.3 and 0.9 eV too high."}, "notes": ["It is in a supercell of 64 atoms that repeats every 10.6 Å.", "In the compound the chemical potential of S is at most its element's, and wherever it is lower, the vacancy costs less by as much.", "Only the neutral defect was calculated, though in a crystal with a gap a charged one may cost less.", "The remaining notes are on the crystal's structure and ground state.", "In a chromate or an alkali metal's vanadate, the gap in r²SCAN can be too wide, as four were by 15 to 23% in our tests."], "structure": {"cell": {"a": 8.51, "c": 12.164}, "sites": [["Na", "18b", -0.0003, 0.309, 0], ["V", "6a", 0, 0, 0.2176], ["O", "18b", 0.0002, 0.1888, 0.1742], ["S", "6a", 0, 0, 0.4009]], "relaxed_in": "r²SCAN", "starting_structure": "a calculated one from the Materials Project"}, "values": {"formation_energy_with_its_atom_put_in_its_element_eV": 3.73, "the_same_with_no_atom_moved_eV": 3.95, "element_as": "orthorhombic S₈ (space group Fddd)", "change_of_net_moment_muB": 0.0}, "ground_state": {"method": "r²SCAN", "program": "dft", "energy_above_hull_meV_per_atom": 0, "magnetic_order": "none"}, "notes_on_the_results": {"notes": ["Relaxing moves the nearest atom, V, by 0.15 Å outwards.", "The crystal's gap in r²SCAN is 3.39 eV, and the vacancy leaves 2.0 electrons in it, about 2.4 eV above the valence band.", "A learned potential (PET-OMat) gave DFT its first guess. It also pushed the atoms around this vacancy to look for other minima, and the lowest that it reached in that way led DFT to the same energy as another starting structure."]}, "run_times": {"this_property": ["The learned potential PET-OMat, relaxations of a supercell with a vacancy (63 atoms, 1 defect position): 84 s on 16 vCPUs (AMD EPYC).", "r²SCAN relaxation in a fixed cell, 3 runs (2×2×2 k-mesh): from 22 s (63 atoms, 7 steps) to 34 s (63 atoms, 8 steps) on 16 vCPUs (Intel Xeon), summing to 89 s.", "r²SCAN single point, 5 runs (63 atoms): from 18 s to 30 s (both of those: 2×2×2 k-mesh, spin-polarised) on 16 vCPUs (Intel Xeon), summing to 2.0 min.", "r²SCAN single point, 3 runs: from 9 s (16 atoms, 32 k-points) to 53 s (63 atoms, 2×2×2 k-mesh) on 4 vCPUs (Intel Xeon), summing to 78 s.", "Together these used 84 vCPU-minutes.", "Its runs, timed or not, include those on the perfect crystal, but not any shared ones behind its element's energy."]}}